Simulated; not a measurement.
{"formula": "AuZn6Ga12", "space_group": "R-3", "property": "orbital make-up of the electronic states", "method": {"name": "r²SCAN, with Löwdin's projections of the states", "program": "our DFT code", "known_error": "In our tests on 61 crystals, our DFT code and VASP agreed within 0.05 eV on a centre and 1 point on a share nine times in ten, but another choice of orbitals often changes a share by 10 to 60% of itself, and typically moves a centre by 0.1 eV, or by 0.3 for an early metal's d and 0.7 for a metal's p."}, "notes": ["Our DFT code projects the states on free atoms' orbitals, made orthogonal by Löwdin's method, and our own script averages over energy, so counts and shares are approximate.", "A shell's centre is the mean energy of the middle 80% of its filled states, over all its element's atoms, and its marks are the means around their 10% and 90% points. Its count includes its share of the bonds, so a formally empty shell has one too.", "In our tests against measurement (in arXiv:1505.05245 and arXiv:2007.11150), r²SCAN put the d states of Zn and Cd 1.6 to 3.2 eV too high.", "Energies are from the Fermi level, and states are counted down to −12 eV, or −17 for Zn 3d, Ga 4s and Ga 4p. A shell may have gaps between its marks, so its centre is a mean and needn't be a level. Weight in a distant band can pull a mark far out, and the centre too.", "Densities of states are of both spins, and are converged to about 5%, except beside narrow peaks and in dips. Those at the Fermi level are averaged over about 0.1 eV, so beside a steep edge they take in its tail.", "The rest of the states lies in shells that aren't named, such as most elements' outer s, or in no orbital, as between the atoms. Most metals' empty p shells aren't projected on, so their neighbours' counts and shares take in part of that weight.", "These states are calculated without spin–orbit coupling, which would split Au 5d."], "structure": {"cell": {"a": 10.695, "c": 10.161}, "sites": [["Au", "3a", 0, 0, 0], ["Zn", "18f", 0.0329, 0.1582, 0.6881], ["Ga", "18f", 0.057, 0.2663, 0.4333], ["Ga", "18f", 0.0615, 0.2598, 0.9279]], "relaxed_in": "r²SCAN", "starting_structure": "a calculated one from the Alexandria database"}, "values": {"filled_shells": {"Au 5d": {"electrons_per_atom": 9.5, "centre_eV": -5.31, "lower_mark_eV": -6.6, "upper_mark_eV": -3.9}, "Zn 3d": {"electrons_per_atom": 9.9, "centre_eV": -7.84, "lower_mark_eV": -8.2, "upper_mark_eV": -7.4}, "Ga 4s": {"electrons_per_atom": 1.3, "centre_eV": -6.23, "lower_mark_eV": -10.1, "upper_mark_eV": -1.5}, "Ga 4p": {"electrons_per_atom": 2.3, "centre_eV": -3.93, "lower_mark_eV": -8.8, "upper_mark_eV": -0.7}}, "states_at_the_fermi_level_per_eV_per_atom": 0.27, "mean_states_per_eV_per_atom_in_ranges_from_the_fermi_level": {"−1.5 to 0 eV": 0.32, "−0.3 to 0 eV": 0.3, "0 to 0.3 eV": 0.27, "0 to 1.5 eV": 0.31}, "shares_at_the_fermi_level_percent": {"Ga 4p": 63, "Ga 4s": 18, "Zn 3d": 1, "Au 5d": 1, "the rest": 16}, "states_at_the_fermi_level_per_eV_per_atom_of_its_element": {"Au 5d": 0.064, "Zn 3d": 0.012, "Ga 4s": 0.076, "Ga 4p": 0.27}}, "ground_state": {"method": "r²SCAN", "program": "our DFT code", "energy_above_hull_meV_per_atom": 70, "magnetic_order": "none"}, "notes_on_the_results": {"notes": ["Within 1.5 eV of the Fermi level the density of states, per eV and atom and averaged over about 0.1 eV, is highest (0.39) at −1.25 eV. Within 1.5 eV of the Fermi level it is lowest (0.27) at +0.05 eV."]}, "run_times": {"this_property": ["Our DFT code, r²SCAN single point with density of states (19 atoms, 5×5×5 k-mesh, 10×10×10 k-mesh for the density of states): 98 s on 16 vCPUs (Intel Xeon)."]}}